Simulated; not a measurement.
{"formula": "Ag2NiFeF7", "space_group": "Imma", "property": "relaxed structure and formation energy", "method": {"name": "r²SCAN+U (U = 2.4 eV on Ni and 2.5 eV on Fe)", "program": "dft", "known_error": "On oxides and halides with a U in our tests, it missed measured formation enthalpies by 0.03 eV per atom and volumes by 1% on average. Its competing phases and elements may have used any of our builds. Put on one zero, their energies agreed within 0.13 meV per atom in nine of ten, but about one magnetic run in fifty ended in another state."}, "notes": ["A learned potential took the relaxation's first steps, and DFT finished it. No distortion of lower symmetry was looked for, except any that an order of spins or orbitals brings, so the crystal may be unstable against one.", "The hull is built from a list of measured and predicted phases of these elements, in the same method. Most of those were relaxed by a learned potential and then loosely by DFT, which in a few left the potential's cell as it was.", "The energies of the metals with a U, and of O₂, F₂ and Cl₂, each have a shift that is fitted to measured formation enthalpies.", "In our tests on fluorides of Cr and Co, the method favoured the metal's higher valence by about 0.2 eV per metal atom, which bears on the energy above the hull.", "A label such as Ag1 counts that element's sites, in the structure's order.", "The formation energy is relative to fcc Ag, Ni's fitted energy, Fe's fitted energy and F₂'s fitted energy.", "Our list of phases has no other structure of this formula, so none was compared.", "The relaxed crystal is itself among the listed phases, one from the Materials Project.", "In our tests on five chlorides and bromides, the gap in r²SCAN with a U was up to 1.5 eV too narrow. We have tested no fluoride, whose gap may be several eV too narrow.", "r²SCAN+U can choose the wrong magnetic order, or give one to a crystal that really has none."], "caution": "Some of these results are doubtful; see the notes after them.", "structure": {"cell": {"a": 7.43, "b": 10.344, "c": 7.557}, "sites": [["Ag", "4a", 0, 0, 0], ["Ag", "4c", 0.25, 0.25, 0.25], ["Ni", "4b", 0, 0, 0.5], ["Fe", "4d", 0.25, 0.25, 0.75], ["F", "4e", 0, 0.25, 0.8381], ["F", "8h", 0, 0.0964, 0.272], ["F", "16j", 0.1968, 0.1198, 0.5771]], "relaxed_in": "r²SCAN+U (U = 2.4 eV on Ni and 2.5 eV on Fe)", "before_relaxation": {"source": "a calculated one from the Materials Project", "space_group": "Imma", "cell": {"a": 7.54, "b": 10.568, "c": 7.678}, "sites": [["Ag", "4a", 0, 0, 0], ["Ag", "4c", 0.25, 0.25, 0.25], ["Ni", "4b", 0, 0, 0.5], ["Fe", "4d", 0.25, 0.25, 0.75], ["F", "4e", 0, 0.25, 0.8385], ["F", "8h", 0, 0.0946, 0.2709], ["F", "16j", 0.1963, 0.1213, 0.5778]]}}, "values": {"formation_energy_eV_per_atom": -2.025, "energy_above_hull_meV_per_atom": 9, "band_gap_eV": 1.22, "gap_is_direct": false, "least_direct_gap_eV": 1.27, "density_g_per_cm3": 5.3, "volume_Å3_per_atom": 13.2, "magnetic_order": "ferrimagnetic", "kind_of_order_is_decided_in_this_method": true, "net_moment_μB_per_formula_unit": 3.0, "dimensions_of_bonding": 3, "is_polar": false, "nearest_neighbours_Å": {"Fe–F": 1.92, "Ni–F": 1.99, "Ag–F": 2.28}, "neighbours": {"Ag1": "8 F (2 at 2.28, 4 at 2.64 and 2 at 2.86 Å, the nearest two 180° apart) [AgF₈ hexagonal bipyramid]", "Ag2": "8 F (4 at 2.45 and 4 at 2.84 Å)", "Ni": "6 F (2 at 1.99 and 4 at 2.00 Å) [NiF₆ octahedron, angles 86 to 94°]", "Fe": "6 F (4 at 1.92 and 2 at 1.97 Å) [FeF₆ octahedron]", "F1": "2 Fe at 1.97 Å (141° apart) and 2 Ag at 2.86 Å", "F2": "1 Ni at 1.99 Å and 3 Ag (1 at 2.28 and 2 at 2.45 Å)", "F3": "1 Fe at 1.92 Å, 1 Ni at 2.00 Å (Fe–F–Ni 142°) and 2 Ag at 2.64 and 2.84 Å"}, "shortest_distances_of_other_pairs_Å": {"Ag–Ag": 3.7, "Ag–Ni": 3.7, "Ag–Fe": 3.7, "Ni–Fe": 3.7, "Fe–Fe": 3.72}, "lowest_mixture_of_other_formulas": [{"formula": "Ag2FeF5", "space_group": "Immm", "share_of_atoms": 0.727, "formation_energy_eV_per_atom": -1.932, "structure_is_by_analogy": true}, {"formula": "NiF2", "space_group": "P4_2/mnm", "share_of_atoms": 0.273, "formation_energy_eV_per_atom": -2.309, "structure_is_from": "the Materials Project"}], "energy_above_that_mixture_meV_per_atom": 9}, "measured": ["Measured: saturation moment per atom 0.191 μB (spontaneous moment, extrapolated to 0 K, magnetisation).", "Measured: saturation moment per atom 0.191 μB (weberite type)."], "notes_on_the_results": {"notes": ["Through its 8 F, Ag1 shares edges with 4 Ag, 2 Ni and 4 Fe, and corners with 2 Ag and 2 Ni. Through its 8 F, Ag2 shares edges with 6 Ag, 4 Ni and 2 Fe. Through its 6 F, Ni shares edges with 6 Ag, and corners with 2 Ag and 4 Fe. Through its 6 F, Fe shares edges with 6 Ag, and corners with 4 Ni and 2 Fe (Fe–F–Fe 141°).", "A non-collinear magnetic order, of which none was calculated, is likely to be lower.", "Occupations of the d shells' natural orbitals, out of 1 for each spin, with U = 2.5 eV on Fe and 2.4 eV on Ni: Ni, majority 1.00 × 3, 0.99 × 2 and minority 1.00 × 3, 0.11, 0.09; Fe, majority 0.99 × 5 and minority 0.22, 0.18, 0.09, 0.08 × 2.", "The band gap runs from the top of the valence bands at Γ in the majority spin to the bottom of the conduction bands at the zone-boundary point k = (0, 1, 0) in the other. The least direct gap within one spin lies at the zone-boundary point k = (0, 1, 0). Here k is in the reciprocal axes of the conventional cell."]}, "run_times": {"relaxation_and_ground_state": ["The learned potential PET-OMat, first guess at the structure, which DFT may not use (22 atoms): 7 s on 4 vCPUs (AMD EPYC).", "r²SCAN+U single point, 8 runs (22 atoms): from 10 s (3×3×3 k-mesh, light settings) to 25 s (3×3×3 k-mesh, spin-polarised) on 4 vCPUs (Intel Xeon), summing to 2.3 min.", "r²SCAN+U single point, 9 runs (spin-polarised): from 10 s (22 atoms, 3×3×3 k-mesh, light settings) to 31 s (44 atoms, 16 k-points, light settings) on 16 vCPUs, summing to 3.0 min.", "r²SCAN+U relaxation, 3 runs (spin-polarised): from 16 s (22 atoms, 3×3×3 k-mesh, 5 steps) to 48 s (44 atoms, 18 k-points, 5 steps) on 16 vCPUs (Intel Xeon), summing to 81 s.", "r²SCAN+U single point with band energies, 2 runs (22 atoms, 5×5×5 k-mesh, spin-polarised): 28 s (bands at 13 k-points) and 48 s (bands at 55 k-points) on 16 vCPUs (Intel Xeon).", "Together these used 1.7 vCPU-hours."]}}